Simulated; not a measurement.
{"material": "amorphous Ge₂₄Te₄₄Se₃₂", "family": "selector and phase-change alloys", "design": {"base": "Te", "second": "Se", "second_percent": 32, "third": "Ge", "third_percent": 24, "fourth": null, "fourth_percent": 0}, "nominal_atomic_percent": {"Ge": 24.0, "Se": 32.0, "Te": 44.0}, "method": "A learned potential (a NEP) cooled 6 melts of about 100 atoms (starting temperature 1200 K) at 0.7 K/ps, under 0.3 GPa, and another, PET-MAD, annealed them. r²SCAN+rVV10 then relaxed each glass's atoms and volume at 0 K. The melts were cooled under a load, which was chosen to bring six trial glasses near their measured densities. So fast a quench leaves more disorder than a real glass has, and the composition may really crystallise or unmix. The cells were relaxed in r²SCAN+rVV10 at one k-point, without spin, first by VASP and then more tightly by our DFT code, which moved a cell's atoms by up to 0.97 Å. The density, the neighbours, the spectrum and HSE06's levels are our DFT code's, of the cells as it left them. The moduli, the formation energy and any dielectric constant are VASP's, of the cells as VASP had left them. A cell counts as relaxed if no force is over 0.15 eV/Å. A learned potential proposes how the ions follow a strain or a field, and directions in which it slides are pinned. That can leave one cell's modulus a fifth too high. The moduli are Voigt's averages, an upper bound. Neighbours are counted within 0.4 Å of the sum of their covalent radii but not across four-membered rings, and their means are over the atoms. The mean bond length averages each kind of bond's median. The formation energy is from the elements' crystals and molecules, whose runs had their own cutoff and k-meshes, with no correction. The electrons' responses are plain r²SCAN's. The spectrum is our DFT code's, of independent electrons on a 2×2×2 mesh, with the empty bands raised by HSE06's shift. Tauc's line is fitted where α is 100,000 to 400,000 per cm. The index is at 1550 nm, from that spectrum alone. The index leaves out the defects' absorption, below the Tauc gap or under 0.25 eV in r²SCAN. From that cut up to the foot of the range of Tauc's fit, or to 0.2 eV above the cut if that is higher, ε₂ is capped by a curve of Tauc's form, (1 − cut/E)², which is scaled to meet the spectrum there, so that ε₂ falls to zero with no step. That shape is a choice. The index's standard error holds the cut and the cap still. A nearly gapless cell's index can be a fifth from the others'. In plain r²SCAN the mean gap of the cells is 0.62 eV at Γ, but 0.55 eV on the spectrum's mesh, so a gap at Γ can overstate a cell's band gap.", "check_against_measurements": {"summary": "Against measurements on chalcogenide films and glasses, this method's mean error, and its root-mean-square error in a change, were: density 3% low and 4% (32 cases, and 1 with no value); Young's modulus 14% low and 20% (32 cases); index 7% high and 11% (18 cases); dielectric constant κ 4% high and 24% (8 cases, and 2 with no value); Tauc gap 22% low and 29% (27 cases). Over amorphous materials of all sorts, they were 1% high and 2% for 50 bond lengths, and 1% high and 13% for 53 coordination numbers. Between like materials the Tauc gap did no better than predicting no change. There were too few cases to judge dielectric constant κ. No formation energy or thermal conductivity was compared. The check didn't have the cap on the spectrum, or our DFT code's relaxation, spectra and levels, so the errors with those are untested.", "properties": {"density": {"bar": "met", "least_change_taken_as_resolved": "10%"}, "Young's modulus": {"bar": "missed, with an error in a change of 20%, against a bar of 13% and 44% for predicting no change", "least_change_taken_as_resolved": "22%"}, "refractive index": {"bar": "missed, with an error in a change of 11%, against a bar of 3.5% and 22% for predicting no change", "least_change_taken_as_resolved": "13%"}, "mean bond length": {"bar": "missed, with an error in a change of 2.7% among films, against a bar of 2% and 22% for predicting no change", "least_change_taken_as_resolved": "4%"}, "mean coordination number": {"bar": "missed, with an error in a change of 13% (15% among films), against a bar of 10% and 69% for predicting no change", "least_change_taken_as_resolved": "17%"}}, "failed": {"Tauc gap, between like materials": "an error in a change of 29%, against a bar of 9% and 24% for predicting no change"}}, "density_g_per_cm3": {"mean": 4.914, "standard_error": 0.041, "cells": 6}, "youngs_modulus_gpa": null, "refractive_index": {"mean": 3.307, "standard_error": 0.048, "cells": 6}, "static_dielectric_constant": {"mean": 15.54, "standard_error": 0.927, "cells": 2}, "tauc_gap_ev": {"mean": 0.914, "standard_error": 0.049, "cells": 6}, "mean_coordination": {"mean": 2.54, "standard_error": 0.012, "cells": 6}, "mean_bond_length_angstrom": {"mean": 2.546, "standard_error": 0.003, "cells": 6}, "formation_energy_ev_per_atom": {"mean": -0.049, "standard_error": 0.003, "cells": 6}, "reuss_lower_bound_on_youngs_modulus_gpa": null, "neighbours": {"Ge": {"Ge": {"number": 0.042, "median_distance_angstrom": 2.5}, "Se": {"number": 2.458, "median_distance_angstrom": 2.387}, "Te": {"number": 1.41, "median_distance_angstrom": 2.617}}, "Se": {"Ge": {"number": 1.844, "median_distance_angstrom": 2.387}, "Te": {"number": 0.182, "median_distance_angstrom": 2.575}}, "Te": {"Ge": {"number": 0.769, "median_distance_angstrom": 2.617}, "Se": {"number": 0.133, "median_distance_angstrom": 2.575}, "Te": {"number": 1.258, "median_distance_angstrom": 2.793}}}, "spectrum": {"note": "Near and below the gap it includes the defect states that so fast a quench leaves. There one cell's transition can dominate, and so coarse a mesh can exaggerate it. Points that those lowest transitions dominate are left out.", "photon_energy_ev": [0.9, 1.4, 1.9, 2.4, 2.9, 3.4, 3.9], "epsilon_2": [0.636, 3.482, 7.008, 9.287, 10.406, 9.464, 8.462]}, "each_cells_hse06_gap_between_levels_at_gamma_ev": [1.02, 0.33, 0.775, 1.08, 1.177, 1.21], "hse06_shift_of_the_spectrum_ev": 0.395, "each_cells_refractive_index": [3.472, 3.375, 3.317, 3.329, 3.173, 3.166], "notes_on_the_results": {"why_null": "Values of youngs_modulus_gpa and reuss_lower_bound_on_youngs_modulus_gpa that aren't known to be sound are left out.", "remarks": ["Cell 1 gave no response to a field. As VASP had left it, its gap in r²SCAN is under 0.25 eV on the spectrum's finer mesh, which is too narrow for a finite field, and its response is left out.", "Cell 2 gave no response to a field. As VASP had left it, its gap in r²SCAN is under 0.25 eV, which is too narrow for a finite field.", "HSE06's highest filled and lowest empty levels at Γ may be a defect's.", "HSE06's shift is how much further apart it puts the six levels on each side of the gap, on average, than r²SCAN does.", "Tauc's line is fitted to the cells' mean r²SCAN spectrum of independent electrons, raised by HSE06's shift, where α is 100,000 to 400,000 cm⁻¹.", "The cells that have a spectrum have a mean density of 4.914 g/cm³.", "The index depends on the place and the shape of its cut. With a linear ramp from 0.2 eV below the cut to 0.2 eV above it, in place of the cap, it would be 3.336."]}, "run_times": ["melt and quench on a learned NEP in LAMMPS, and an anneal on PET-MAD-S 1.6, 6 runs (100 atoms): 1,171 to 1,308 s each on 4 vCPUs (AMD EPYC).", "r²SCAN+rVV10 relaxation in our DFT code, 6 runs (100 atoms): 80 to 435 s each on 8 vCPUs (AMD EPYC, Intel Xeon).", "r²SCAN optical spectrum and HSE06 levels in our DFT code, 6 runs (100 atoms): 122 to 192 s each on 16 vCPUs (AMD EPYC, Intel Xeon)."]}